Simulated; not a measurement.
{"formula": "Hf2Al4C5", "space_group": "R-3m", "property": "Bader charges", "method": {"name": "r²SCAN, with Bader's analysis of the density", "program": "our DFT code", "known_error": "In our tests on over 100 crystals, our DFT code's and VASP's mean charges of an element differed by 0.01 e in the median, and by about 0.3 e at most, in perchlorates, where our DFT code's match a calculation with all the electrons."}, "notes": ["Sites are numbered by element in the order of the structure's list, and are given only where an element's atoms differ by 0.05 e or more.", "A Bader charge is not an oxidation state: in a salt it's usually smaller, and in an alloy it also counts how the atoms share the space.", "Our own script averages the atoms' charges, and gives any maximum of the density on a bond between two like atoms of a non-metal or metalloid to those atoms.", "Electrons between the atoms, as in an electride, count as an atom's unless the density has a maximum there.", "The values leave out spin–orbit coupling."], "values": {"mean_charges_e": {"Hf": 2.1, "Al": 2.37, "C": -2.74}, "charges_of_unlike_sites_e": {"Al1": 2.35, "Al2": 2.4, "C1": -2.13, "C2": -3.11, "C3": -2.67}, "mean_basin_volumes_Å3": {"Hf": 11.2, "Al": 4.3, "C": 18.1}}, "structure": {"cell": {"a": 3.32, "c": 40.822}, "sites": [["Hf", "6c", 0, 0, 0.366], ["Al", "6c", 0, 0, 0.0887], ["Al", "6c", 0, 0, 0.1892], ["C", "3a", 0, 0, 0], ["C", "6c", 0, 0, 0.136], ["C", "6c", 0, 0, 0.2671]], "relaxed_in": "r²SCAN", "starting_structure": "a calculated one from the Materials Project"}, "ground_state": {"method": "r²SCAN", "program": "our DFT code", "energy_above_hull_meV_per_atom": 19, "magnetic_order": "none"}, "run_times": {"this_property": ["Our DFT code, r²SCAN single point with Bader charges (11 atoms, 675 k-points): 22 s on 4 vCPUs (AMD EPYC)."]}}